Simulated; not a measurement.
{"material": "β-Al₀.₅Ga₁.₅O₃/β-Al₀.₇₅In₀.₂₅GaO₃ on β-Al₀.₇₅In₀.₂₅GaO₃(−201)", "family": "junctions of β-Ga₂O₃'s alloys", "design": {"substrate": "beta-Al0.75In0.25GaO3", "face": "-201", "first": "beta-Al0.5Ga1.5O3", "second": "beta-Al0.75In0.25GaO3"}, "junction": "β-Al₀.₅Ga₁.₅O₃/β-Al₀.₇₅In₀.₂₅GaO₃ on β-Al₀.₇₅In₀.₂₅GaO₃(−201)", "structure": "β-gallia", "substrate": "β-Al₀.₇₅In₀.₂₅GaO₃", "face": "(−201)", "method": {"program": "dft", "version": "0.2.0 for most permittivities and relaxations of superlattices", "settings": "PAW at 520 eV. Each layer is relaxed in r²SCAN as a strained bulk crystal. Its band edges are those of a dielectric-dependent hybrid, which is PBE0 with its share of exact exchange set once to the inverse of the layer's electronic permittivity in r²SCAN. r²SCAN adds the shifts from a finer k-mesh and from spin–orbit coupling. The potentials at the atoms of an r²SCAN superlattice line up the two layers, whose middles are held while the interfaces relax, and the barriers are the mean of its two interfaces'."}, "check_against_measurements": {"summary": "The barrier for electrons was compared with 10 measured junctions of β-(Al,Ga)₂O₃ on β-Ga₂O₃ (Bhuiyan et al., 2020, 2021 and 2023; Wakabayashi et al., 2018), each a valence offset from photoemission plus measured gaps, with up to 52% Al, which was rounded to eighths. Its mean error was 0.07 eV in a value and 0.12 eV in a change between two junctions, but nine of the ten come from one laboratory and are uncertain by 0.15 to 0.2 eV, and four are on (100), which isn't offered here since its calculated value depends by up to 0.2 eV on where the alloy's cell is cut. The barrier for holes, on which the type of alignment rests, failed its check, and the face's effect, alloys with In or more Al, other substrates and the gaps are unchecked.", "properties": {"barrier for electrons": {"bar": "met", "least_change_taken_as_resolved": "0.2 eV"}}, "failed": {"barrier for holes": "an error in a change of 0.133 eV, against a bar of 0.06 and 0.125 for predicting no change"}}, "warnings": "An alloy is one small ordered cell, the interfaces are undoped, and the atoms don't vibrate. Whether a layer could be grown, or would relax its strain, separate or take another structure, is untested.", "definitions": "The barrier for electrons is the second layer's conduction edge less the first's, and that for holes is the first's valence edge less the second's. Of the four methods, the last is the result, and the only one that the check against measurements speaks of. The substrate only sets the lattice in the plane. Strain is positive under tension, against a lattice that in an alloy is interpolated linearly between calculated ones.", "barriers_from_the_first_layer_into_the_second_eV": {"r²SCAN": {"electrons": 0.203, "holes": -0.117}, "HSE06": {"electrons": 0.176, "holes": -0.112}, "dielectric-dependent hybrid": {"electrons": 0.197, "holes": -0.072}, "that hybrid with spin–orbit coupling": {"electrons": 0.197, "holes": -0.072}}, "calculated_alignment": "between straddling and staggered, as one barrier is under 0.1 eV", "layers": [{"material": "β-Al₀.₅Ga₁.₅O₃", "is_an_ordered_model_of_an_alloy": true, "strains_along_the_cell_vectors_in_the_plane_percent": [1.3, 1.0], "principal_strains_in_the_plane_percent": [1.0, 1.3], "strain_along_the_growth_percent": -0.88, "mean_bonds_A": {"Al–O": 1.953, "Ga–O": 2.001, "Ga–O in tetrahedra": 1.849}, "electronic_permittivity_r2scan": 3.58, "share_of_exact_exchange": 0.28, "orbitals_of_the_edges_r2scan": {"valence": {"O 2p": 0.984, "Ga 3d": 0.01}, "conduction": {"O 2s": 0.305, "O 2p": 0.045, "Al 3s": 0.078, "Ga 4s": 0.562, "Ga 4p": 0.009}}, "gap_eV": {"r²SCAN": 3.225, "HSE06": 4.352, "dielectric-dependent hybrid": 5.39, "that hybrid with spin–orbit coupling": 5.39}, "structure_before_relaxing_A": {"symbols": ["O", "O", "O", "O", "O", "O", "O", "O", "O", "O", "O", "O", "Al", "Ga", "Al", "Ga", "Ga", "Ga", "Ga", "Ga"], "cell": [[14.788229, 0.0, 0.0], [0.0, 3.037, 0.0], [3.375106, 0.0, 4.620154]], "positions": [[3.290762, 0.0, 1.002573], [10.684876, 1.5185, 1.002573], [13.090694, 0.0, 1.016434], [5.69658, 1.5185, 1.016434], [8.229365, 0.0, 1.224341], [15.623479, 1.5185, 1.224341], [9.93397, 0.0, 3.395813], [2.539856, 1.5185, 3.395813], [5.072641, 0.0, 3.60372], [12.466755, 1.5185, 3.60372], [14.872573, 0.0, 3.61758], [7.478459, 1.5185, 3.61758], [5.048248, 0.0, 0.027721], [12.442363, 1.5185, 0.027721], [13.115086, 0.0, 4.592433], [5.720972, 1.5185, 4.592433], [14.756704, 0.0, 1.778759], [7.36259, 1.5185, 1.778759], [3.406631, 0.0, 2.841394], [10.800745, 1.5185, 2.841394]]}, "structure_after_relaxing_A": {"symbols": ["O", "O", "O", "O", "O", "O", "O", "O", "O", "O", "O", "O", "Al", "Ga", "Al", "Ga", "Ga", "Ga", "Ga", "Ga"], "cell": [[14.788229, 0.0, 0.0], [0.0, 3.037, 0.0], [3.441818, 0.0, 4.61097]], "positions": [[3.391164, 0.0, 0.982578], [10.652679, 1.5185, 1.000759], [13.093863, -0.0, 1.015958], [5.734573, 1.5185, 0.950396], [8.282219, -0.0, 1.180421], [15.655114, 1.5185, 1.212201], [9.947828, 0.0, 3.430549], [2.574933, 1.5185, 3.398769], [5.136184, 0.0, 3.595012], [12.495474, 1.5185, 3.660574], [14.838882, 0.0, 3.628392], [7.577368, 1.5185, 3.610211], [5.071519, 0.0, 0.006834], [12.403599, 1.5185, 0.021529], [13.158527, 0.0, 4.604136], [5.826447, 1.5185, 4.589441], [14.769792, 0.0, 1.763755], [7.39878, 1.5185, 1.741289], [3.460255, 0.0, 2.847215], [10.831267, 1.5185, 2.869681]]}}, {"material": "β-Al₀.₇₅In₀.₂₅GaO₃", "is_an_ordered_model_of_an_alloy": true, "strains_along_the_cell_vectors_in_the_plane_percent": [0.0, 0.0], "principal_strains_in_the_plane_percent": [0.0, 0.0], "strain_along_the_growth_percent": -0.06, "mean_bonds_A": {"In–O": 2.133, "Al–O": 1.951, "Ga–O in tetrahedra": 1.847}, "electronic_permittivity_r2scan": 3.5, "share_of_exact_exchange": 0.286, "orbitals_of_the_edges_r2scan": {"valence": {"O 2p": 0.982, "Ga 3d": 0.009}, "conduction": {"O 2s": 0.293, "O 2p": 0.071, "In 5s": 0.153, "Al 3s": 0.124, "Ga 4s": 0.343, "Ga 4p": 0.009}}, "gap_eV": {"r²SCAN": 3.311, "HSE06": 4.417, "dielectric-dependent hybrid": 5.515, "that hybrid with spin–orbit coupling": 5.516}, "structure_before_relaxing_A": {"symbols": ["O", "O", "O", "O", "O", "O", "O", "O", "O", "O", "O", "O", "In", "Al", "Al", "Al", "Ga", "Ga", "Ga", "Ga"], "cell": [[14.788229, 0.0, 0.0], [0.0, 3.037, 0.0], [3.419684, 0.0, 4.672244]], "positions": [[3.300435, 0.0, 1.013877], [10.694549, 1.5185, 1.013877], [13.100501, 0.0, 1.027894], [5.706387, 1.5185, 1.027894], [8.241178, 0.0, 1.238145], [15.635292, 1.5185, 1.238145], [9.966735, 0.0, 3.434099], [2.572621, 1.5185, 3.434099], [5.107411, 0.0, 3.64435], [12.501526, 1.5185, 3.64435], [14.907478, 0.0, 3.658367], [7.513363, 1.5185, 3.658367], [5.048516, 0.0, 0.028033], [12.44263, 1.5185, 0.028033], [13.159397, 0.0, 4.64421], [5.765283, 1.5185, 4.64421], [14.773866, 0.0, 1.798814], [7.379752, 1.5185, 1.798814], [3.434046, 0.0, 2.87343], [10.828161, 1.5185, 2.87343]]}, "structure_after_relaxing_A": {"symbols": ["O", "O", "O", "O", "O", "O", "O", "O", "O", "O", "O", "O", "In", "Al", "Al", "Al", "Ga", "Ga", "Ga", "Ga"], "cell": [[14.788229, 0.0, 0.0], [0.0, 3.037, 0.0], [3.470592, 0.0, 4.669305]], "positions": [[3.120113, -0.0, 1.0364], [10.77927, 1.5185, 0.949339], [13.062715, -0.0, 0.984186], [5.805544, 1.5185, 1.174814], [8.40767, 0.0, 1.210536], [15.584325, 1.5185, 1.221239], [10.200844, 0.0, 3.359418], [2.509396, 1.5185, 3.480255], [5.006859, -0.0, 3.743694], [12.660986, 1.5185, 3.703112], [14.948904, 0.0, 3.670967], [7.370764, 1.5185, 3.616046], [5.046527, -0.0, -0.012479], [12.424362, 1.5185, -0.011737], [13.307947, 0.0, 4.655181], [5.671722, 1.5185, 4.663517], [14.726013, -0.0, 1.797608], [7.513201, 1.5185, 1.759095], [3.371209, -0.0, 2.895723], [11.069838, 1.5185, 2.796134]]}}], "superlattice": {"thicknesses_A": {"β-Al₀.₅Ga₁.₅O₃": 13.8, "β-Al₀.₇₅In₀.₂₅GaO₃": 14.0}, "atoms_held": [1, 4, 7, 10, 13, 16, 19, 22, 25, 28, 31, 34, 37, 40, 43, 46, 49, 52, 55, 58, 61, 64, 67, 70, 73, 76, 79, 82, 85, 88, 91, 94, 97, 100, 103, 106, 109, 112, 115, 118], "structure_before_relaxing_A": {"symbols": ["O", "O", "O", "O", "O", "O", "O", "O", "O", "O", "O", "O", "O", "O", "O", "O", "O", "O", "O", "O", "O", "O", "O", "O", "O", "O", "O", "O", "O", "O", "O", "O", "O", "O", "O", "O", "Al", "Al", "Al", "Ga", "Ga", "Ga", "Al", "Al", "Al", "Ga", "Ga", "Ga", "Ga", "Ga", "Ga", "Ga", "Ga", "Ga", "Ga", "Ga", "Ga", "Ga", "Ga", "Ga", "O", "O", "O", "O", "O", "O", "O", "O", "O", "O", "O", "O", "O", "O", "O", "O", "O", "O", "O", "O", "O", "O", "O", "O", "O", "O", "O", "O", "O", "O", "O", "O", "O", "O", "O", "O", "In", "In", "In", "Al", "Al", "Al", "Al", "Al", "Al", "Al", "Al", "Al", "Ga", "Ga", "Ga", "Ga", "Ga", "Ga", "Ga", "Ga", "Ga", "Ga", "Ga", "Ga"], "cell": [[14.788229, 0.0, 0.0], [0.0, 3.037, 0.0], [5.949001, 0.0, 27.840825]], "positions": [[3.391164, 0.0, 0.982578], [6.832982, 0.0, 5.593548], [10.2748, 0.0, 10.204518], [10.652679, 1.5185, 1.000759], [14.094497, 1.5185, 5.611729], [2.748086, 1.5185, 10.222699], [13.093863, 0.0, 1.015958], [1.747452, 0.0, 5.626928], [5.18927, 0.0, 10.237898], [5.734573, 1.5185, 0.950396], [9.176391, 1.5185, 5.561366], [12.618209, 1.5185, 10.172336], [8.282219, 0.0, 1.180421], [11.724037, 0.0, 5.791391], [15.165855, 0.0, 10.402361], [0.866885, 1.5185, 1.212201], [4.308703, 1.5185, 5.823171], [7.750521, 1.5185, 10.434141], [9.947828, 0.0, 3.430549], [13.389646, 0.0, 8.041519], [16.831464, 0.0, 12.652489], [2.574933, 1.5185, 3.398769], [6.016751, 1.5185, 8.009739], [9.458569, 1.5185, 12.620709], [5.136184, 0.0, 3.595012], [8.578002, 0.0, 8.205982], [12.01982, 0.0, 12.816952], [12.495474, 1.5185, 3.660574], [15.937292, 1.5185, 8.271544], [4.590881, 1.5185, 12.882514], [14.838882, 0.0, 3.628392], [3.492471, 0.0, 8.239362], [6.934289, 0.0, 12.850332], [7.577368, 1.5185, 3.610211], [11.019186, 1.5185, 8.221181], [14.461004, 1.5185, 12.832151], [5.071519, 0.0, 0.006834], [8.513337, 0.0, 4.617804], [11.955155, 0.0, 9.228774], [12.403599, 1.5185, 0.021529], [1.057188, 1.5185, 4.632499], [4.499006, 1.5185, 9.243469], [13.158527, 0.0, 4.604136], [16.600345, 0.0, 9.215106], [5.253934, 0.0, 13.826076], [5.826447, 1.5185, 4.589441], [9.268265, 1.5185, 9.200411], [12.710083, 1.5185, 13.811381], [14.769792, 0.0, 1.763755], [3.423381, 0.0, 6.374725], [6.865199, 0.0, 10.985695], [7.39878, 1.5185, 1.741289], [10.840598, 1.5185, 6.352259], [14.282416, 1.5185, 10.963229], [3.460255, 0.0, 2.847215], [6.902073, 0.0, 7.458185], [10.343891, 0.0, 12.069155], [10.831267, 1.5185, 2.869681], [14.273085, 1.5185, 7.480651], [2.926674, 1.5185, 12.091621], [13.445567, 0.0, 14.86931], [16.916159, 0.0, 19.538615], [5.598522, 0.0, 24.20792], [6.316495, 1.5185, 14.782249], [9.787087, 1.5185, 19.451554], [13.257679, 1.5185, 24.120859], [8.59994, 0.0, 14.817096], [12.070532, 0.0, 19.486401], [15.541124, 0.0, 24.155706], [16.130998, 1.5185, 15.007724], [4.813361, 1.5185, 19.677029], [8.283953, 1.5185, 24.346334], [3.944895, 0.0, 15.043446], [7.415487, 0.0, 19.712751], [10.886079, 0.0, 24.382056], [11.12155, 1.5185, 15.054149], [14.592142, 1.5185, 19.723454], [18.062734, 1.5185, 24.392759], [5.738069, 0.0, 17.192328], [9.208661, 0.0, 21.861633], [12.679253, 0.0, 26.530938], [12.83485, 1.5185, 17.313165], [16.305442, 1.5185, 21.98247], [19.776034, 1.5185, 26.651775], [15.332313, 0.0, 17.576604], [18.802905, 0.0, 22.245909], [7.485268, 0.0, 26.915214], [8.198211, 1.5185, 17.536022], [11.668803, 1.5185, 22.205327], [15.139395, 1.5185, 26.874632], [10.486129, 0.0, 17.503877], [13.956721, 0.0, 22.173182], [17.427313, 0.0, 26.842487], [17.696218, 1.5185, 17.448956], [6.378581, 1.5185, 22.118261], [9.849173, 1.5185, 26.787566], [15.371981, 0.0, 13.820431], [4.054344, 0.0, 18.489736], [7.524936, 0.0, 23.159041], [7.961587, 1.5185, 13.821173], [11.432179, 1.5185, 18.490478], [14.902771, 1.5185, 23.159783], [8.845172, 0.0, 18.488091], [12.315764, 0.0, 23.157396], [15.786356, 0.0, 27.826701], [15.997176, 1.5185, 18.496427], [19.467768, 1.5185, 23.165732], [8.150131, 1.5185, 27.835037], [10.263238, 0.0, 15.630518], [13.73383, 0.0, 20.299823], [17.204422, 0.0, 24.969128], [17.838655, 1.5185, 15.592005], [6.521018, 1.5185, 20.26131], [9.99161, 1.5185, 24.930615], [13.696663, 0.0, 16.728633], [17.167255, 0.0, 21.397938], [5.849618, 0.0, 26.067243], [6.607063, 1.5185, 16.629044], [10.077655, 1.5185, 21.298349], [13.548247, 1.5185, 25.967654]]}, "structure_after_relaxing_A": {"symbols": ["O", "O", "O", "O", "O", "O", "O", "O", "O", "O", "O", "O", "O", "O", "O", "O", "O", "O", "O", "O", "O", "O", "O", "O", "O", "O", "O", "O", "O", "O", "O", "O", "O", "O", "O", "O", "Al", "Al", "Al", "Ga", "Ga", "Ga", "Al", "Al", "Al", "Ga", "Ga", "Ga", "Ga", "Ga", "Ga", "Ga", "Ga", "Ga", "Ga", "Ga", "Ga", "Ga", "Ga", "Ga", "O", "O", "O", "O", "O", "O", "O", "O", "O", "O", "O", "O", "O", "O", "O", "O", "O", "O", "O", "O", "O", "O", "O", "O", "O", "O", "O", "O", "O", "O", "O", "O", "O", "O", "O", "O", "In", "In", "In", "Al", "Al", "Al", "Al", "Al", "Al", "Al", "Al", "Al", "Ga", "Ga", "Ga", "Ga", "Ga", "Ga", "Ga", "Ga", "Ga", "Ga", "Ga", "Ga"], "cell": [[14.788229, 0.0, 0.0], [0.0, 3.037, 0.0], [5.949001, 0.0, 27.840825]], "positions": [[3.331932, -0.0, 0.937092], [6.832982, 0.0, 5.593548], [10.25378, -0.0, 10.210339], [10.640526, 1.5185, 0.989895], [14.094497, 1.5185, 5.611729], [2.765513, 1.5185, 10.179515], [13.096697, -0.0, 1.009368], [1.747452, 0.0, 5.626928], [5.173781, 0.0, 10.26123], [5.71509, 1.5185, 0.938825], [9.176391, 1.5185, 5.561366], [12.588838, 1.5185, 10.146412], [8.265826, -0.0, 1.163712], [11.724037, 0.0, 5.791391], [15.175858, 0.0, 10.421938], [0.913488, 1.5185, 1.181051], [4.308703, 1.5185, 5.823171], [7.733616, 1.5185, 10.417191], [9.941928, -0.0, 3.424425], [13.389646, 0.0, 8.041519], [17.083562, 0.0, 12.57023], [2.57728, 1.5185, 3.396646], [6.016751, 1.5185, 8.009739], [9.383244, 1.5185, 12.637483], [5.119151, -0.0, 3.578898], [8.578002, 0.0, 8.205982], [11.905825, -0.0, 12.859483], [12.484743, 1.5185, 3.661629], [15.937292, 1.5185, 8.271544], [4.745432, 1.5185, 12.891688], [14.83983, -0.0, 3.608925], [3.492471, 0.0, 8.239362], [7.042564, 0.0, 12.858567], [7.568949, 1.5185, 3.603248], [11.019186, 1.5185, 8.221181], [14.264144, 1.5185, 12.760475], [5.037729, -0.0, 0.001376], [8.513337, 0.0, 4.617804], [11.933877, -0.0, 9.211333], [12.393231, 1.5185, 0.004738], [1.057188, 1.5185, 4.632499], [4.503089, 1.5185, 9.212931], [13.158114, -0.0, 4.586866], [16.600345, 0.0, 9.215106], [5.382834, 0.0, 13.84059], [5.81427, 1.5185, 4.570279], [9.268265, 1.5185, 9.200411], [12.55938, 1.5185, 13.869908], [14.79661, -0.0, 1.724786], [3.423381, 0.0, 6.374725], [6.865756, 0.0, 10.998518], [7.385142, 1.5185, 1.729665], [10.840598, 1.5185, 6.352259], [14.24581, 1.5185, 10.903925], [3.440837, -0.0, 2.806226], [6.902073, 0.0, 7.458185], [10.264484, -0.0, 12.07818], [10.825746, 1.5185, 2.857227], [14.273085, 1.5185, 7.480651], [3.141887, 1.5185, 12.004612], [13.497516, 0.0, 14.918369], [16.916159, 0.0, 19.538615], [5.617843, 0.0, 24.20426], [6.329223, 1.5185, 14.796464], [9.787087, 1.5185, 19.451554], [13.240197, 1.5185, 24.167394], [8.600713, 0.0, 14.821424], [12.070532, 0.0, 19.486401], [15.552775, -0.0, 24.133635], [16.136921, 1.5185, 15.013066], [4.813361, 1.5185, 19.677029], [8.313034, 1.5185, 24.376144], [3.957291, 0.0, 15.064618], [7.415487, 0.0, 19.712751], [10.876869, -0.0, 24.358253], [11.075268, 1.5185, 15.09355], [14.592142, 1.5185, 19.723454], [18.076199, 1.5185, 24.407314], [5.747181, 0.0, 17.204449], [9.208661, 0.0, 21.861633], [12.429921, -0.0, 26.620685], [12.835365, 1.5185, 17.320291], [16.305442, 1.5185, 21.98247], [19.849066, 1.5185, 26.636183], [15.350613, 0.0, 17.591754], [18.802905, 0.0, 22.245909], [7.595495, 0.0, 26.880343], [8.212903, 1.5185, 17.531915], [11.668803, 1.5185, 22.205327], [14.986418, 1.5185, 26.870617], [10.489098, 0.0, 17.524813], [13.956721, 0.0, 22.173182], [17.316953, -0.0, 26.835382], [17.700636, 1.5185, 17.454586], [6.378581, 1.5185, 22.118261], [10.034179, 1.5185, 26.852331], [15.388651, 0.0, 13.814732], [4.054344, 0.0, 18.489736], [7.544868, 0.0, 23.176657], [7.974134, 1.5185, 13.838134], [11.432179, 1.5185, 18.490478], [14.90379, 1.5185, 23.187014], [8.847585, 0.0, 18.506162], [12.315764, 0.0, 23.157396], [15.656968, -0.0, 27.817787], [16.01015, 1.5185, 18.514494], [19.467768, 1.5185, 23.165732], [8.29704, 1.5185, 27.778416], [10.23381, 0.0, 15.674074], [13.73383, 0.0, 20.299823], [17.198747, -0.0, 24.957161], [17.8407, 1.5185, 15.599343], [6.521018, 1.5185, 20.26131], [10.030039, 1.5185, 24.980874], [13.716133, 0.0, 16.772858], [17.167255, 0.0, 21.397938], [5.926385, 0.0, 26.058337], [6.611738, 1.5185, 16.644091], [10.077655, 1.5185, 21.298349], [13.33744, 1.5185, 26.054209]]}}, "run_times": ["r²SCAN relaxation of a strained layer in the DFT code, 2 runs (20 atoms): 18 to 110 s each on 16 vCPUs (AMD EPYC, Intel Xeon).", "r²SCAN bands and permittivity of a strained layer in the DFT code, 2 runs (20 atoms): 41 to 107 s each on 16 vCPUs (AMD EPYC, Intel Xeon).", "r²SCAN, HSE06, dielectric-dependent hybrid and spin–orbit levels of a strained layer in the DFT code, 2 runs (20 atoms): 35 to 71 s each on 16 vCPUs (AMD EPYC).", "r²SCAN relaxation of the superlattice (120 atoms): 59 s on 16 vCPUs (AMD EPYC)."]}